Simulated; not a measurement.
{"property": "hyperfine couplings of a paramagnetic defect, as ESR and ENDOR would see them", "host": "rutile SnO₂", "formula": "SnO2", "defect": "Ca on a site of Sn", "symbol": "Ca_Sn", "charge": -1, "spin_S": "1/2", "method": "Every coupling is calculated by DFT, and not measured, in the plane-wave PAW program VASP 6.6.1 (a patched build), with the tensors as in Szász, Hornos, Marsman and Gali (Phys. Rev. B 88, 075202). Each is under its method's name: the screened hybrid HSE06; DD-PBE0, an unscreened hybrid with a share of 1/ε∞ = 0.243 of exact exchange (with ε∞ from r²SCAN in our DFT code); the meta-GGA r²SCAN; or the GGA PBEsol. With less exact exchange a trapped carrier tends to spread further. The cell has 120 sites, on r²SCAN's lattice from our DFT code, with the Γ point alone, a cutoff of 400 eV and the PAW files Ca_sv_GW, O and Sn_d_GW. The starting structure and the spin came from an earlier search over sites, shapes and spins, in r²SCAN and HSE06 in our DFT code. HSE06 relaxed it at that spin, aiming at forces under 0.05 eV/Å. Each method was then made self-consistent at that one structure and spin, from HSE06's orbitals. The contact term includes VASP's perturbative term for the core's polarisation at O, which VASP finds with a GGA's potential in every method. It leaves out the frozen core's polarisation at Ca and Sn. The calculation is scalar-relativistic, with no spin–orbit coupling, and so has no g shift and no orbital term. It has no vibrations either. Nuclear spins, moments and abundances are from EasySpin's table, after Stone (IAEA INDC(NDS)-0658 and 0650).", "lab_check": "For nuclei other than transition-metal guests' own, the method passed its check against 73 measured couplings of 45 centres: HSE06's median error in a coupling's size was 7%, with 65 within 30%. DD-PBE0's was 7%, r²SCAN's 10% and PBEsol's 19%. HSE06's median error in 16 measured quadrupole couplings' sizes was 8%, and 58 of 71 centres had the point group of their source's model. Signs weren't checked, and many of the measured values were read from abstracts or from others' tables. Another 8 measured centres have no finished calculation.", "known_error": "In tests in HSE06 on a few centres, the largest coupling of the atom with the most spin changed by up to 7% in a cell twice as large (5 centres, in SiC, AlN, Si₃N₄ and HfO₂), by up to 3% with a higher cutoff and finer grids (9 centres), and by under 1% when relaxed further (10). In the first two of those tests, weaker couplings changed by up to 11% and 6%. All of those were at the Γ point. For five more centres in smaller cells of InGaZnO₄, In₂O₃ and ZnO, three of them at a mean-value point, the higher cutoff and finer grids changed none by over 4%. In narrower gaps the spin reaches further, and the errors are larger: for Se⁺ in Si, in PBEsol, 512 sites on a mesh changed the nearest Si's coupling by about 20%, and a weaker one by over a factor of two. Each PAW file was tested on a few small radicals or free ions, against all-electron X2C in PySCF in the same functional, with the coupling's operator by our own code. Each isotope below has VASP's error in a for the worst test with s-like spin, and for the worst with pure p or d spin, whose a comes from polarisation alone, where there was such a test. Those errors are percentages of the all-electron HSE06 value, and a positive one lies on the side away from zero. With p or d spin, much of r²SCAN's and PBEsol's difference from HSE06 in a is this error in the core's treatment, so b and the atoms' spins compare the functionals more fairly. The field gradients weren't tested in that way. Quadrupole couplings of B, Zn, Ga, Ge and In may be somewhat off. Searching 61 defects again, with three times the random moves, found a lower state at 7 of their 183 stable charges (4%).", "definitions": "Couplings are for H = S·A·I, with the state's whole spin S, and include the sign of the isotope's magnetic moment. The isotropic part a is the contact term. The axial part b is half of the dipolar principal value of largest size, so an axial tensor has a + 2b along its axis and a − b across it. At g = 2, 28.0 MHz splits a line by 1 mT. Vzz is the electric field gradient's principal value of largest size, and η is |Vxx − Vyy|/|Vzz|. In the methods other than HSE06, b and Vzz are from the principal values whose axes lie nearest to HSE06's. An atom's spin is the net spin, in electrons, of all the space that is nearer to it than to any other atom, so a vacancy's is shared among its neighbours. The parts by angular momentum are those within its PAW sphere, which misses much of a diffuse orbital and can take in some of a neighbour's. Places are in Å from the defect's middle. They and the axes are in the Cartesian frame of the primitive cell below. A small v is a vacancy.", "structure_in_HSE06": {"in_words": "One Ca lies on a 6-fold site of Sn, with 6 O at 2.19 to 2.37 Å.", "atoms_as_element_x_y_z_spin": ["Ca 0.00 0.00 0.00 0.00", "O 0.92 -0.92 1.76 0.00", "O 1.46 1.65 -0.06 0.01", "O -1.65 -1.46 -0.06 0.01", "O 0.91 -0.91 -1.82 0.00", "O -1.04 1.04 1.71 0.00", "O -1.06 1.06 -1.83 0.90"]}, "spin_on_all_atoms_by_element": {"HSE06": {"Ca": 0.0, "O": 1.02, "Sn": -0.01}, "DD-PBE0": {"Ca": 0.0, "O": 1.02, "Sn": -0.01}, "r²SCAN": {"Ca": -0.01, "O": 1.03, "Sn": -0.02}, "PBEsol": {"Ca": 0.0, "O": 1.03, "Sn": -0.03}}, "isotopes": {"⁴³Ca": {"I": "7/2", "γ/2π_MHz/T": -2.869, "Q_barn": -0.0408, "natural_abundance_percent": 0.135, "tests_on_radicals": {"with s-like spin": {"all_electron_a_in_HSE06_MHz": -299, "VASP's_error_percent": {"HSE06": 2, "r²SCAN": 3, "PBEsol": 3}}, "VASP's_error_in_b_in_HSE06_percent": -3}}, "¹⁷O": {"I": "5/2", "γ/2π_MHz/T": -5.774, "Q_barn": -0.0256, "natural_abundance_percent": 0.038, "tests_on_radicals": {"with s-like spin": {"all_electron_a_in_HSE06_MHz": -275, "VASP's_error_percent": {"HSE06": 3, "r²SCAN": 15, "PBEsol": 6}}, "with pure p spin": {"all_electron_a_in_HSE06_MHz": -58.8, "VASP's_error_percent": {"HSE06": 5, "r²SCAN": 69, "PBEsol": 19}}, "VASP's_error_in_b_in_HSE06_percent": 2}}, "¹¹⁹Sn": {"I": "1/2", "γ/2π_MHz/T": -15.966, "natural_abundance_percent": 8.59, "tests_on_radicals": {"with s-like spin": {"all_electron_a_in_HSE06_MHz": -4108, "VASP's_error_percent": {"HSE06": -2, "r²SCAN": -3, "PBEsol": 4}}, "with pure p spin": {"all_electron_a_in_HSE06_MHz": -1134, "VASP's_error_percent": {"HSE06": -9, "r²SCAN": -22, "PBEsol": 8}}, "VASP's_error_in_b_in_HSE06_percent": 0}}}, "about_the_shells": "No symmetry was imposed on the runs. The approximate point group has those of the crystal's operations that keep the nearby atoms within 0.07 Å (0.2 Å in a flexible network, if its bonds match), and the main spins and their couplings within 15%, in HSE06 or on a mesh if one was run. Spins and tensors are averaged over it, since the supercell and its k-point often have less symmetry than the defect. Where they split like nuclei by more than that, the group found is too low. A shell is the nuclei of one element that lie about as far from the defect's middle and whose principal values match within about 5% of the largest, by symmetry or by chance. Its values are their mean, and its place, neighbours and axis are those of one of them. Only the defect's own atoms, those with the most spin and the most strongly coupled are given, and none that lies nearly as close to the defect's image in the next cell. The values are for one frozen structure, whose spin can be gathered on fewer atoms than ESR finds. A real centre that hops or tunnels between like distortions shows their average, and one on another of the host's sites may differ.", "approximate_point_group": "Cs", "shells": [{"nucleus": "⁴³Ca", "count": 1, "role": "the defect's own", "place_Å": "0.00 0.00 0.00", "from_the_nearest_atom_with_the_most_spin_Å": 2.37, "neighbours": "6 O at 2.19 to 2.37 Å", "spin_on_each_atom": {"HSE06": -0.003, "DD-PBE0": -0.003, "r²SCAN": -0.005, "PBEsol": -0.004}, "spin_in_its_sphere_in_HSE06": {"s": -0.001, "p": -0.001, "d": -0.002}, "isotropic_a_MHz": {"HSE06": 2.43, "DD-PBE0": 2.37, "r²SCAN": 2.63, "PBEsol": 1.67}, "axial_b_MHz": {"HSE06": -0.11, "DD-PBE0": -0.11, "r²SCAN": -0.06, "PBEsol": -0.06}, "principal_values_in_HSE06_MHz": [2.59, 2.49, 2.21], "axis_of_b_in_HSE06": "0.35 -0.35 0.87", "quadrupole_coupling_eQVzz/h_MHz": {"HSE06": -3.68, "DD-PBE0": -3.67, "r²SCAN": -3.5, "PBEsol": -3.09}, "η_in_HSE06": 0.19}, {"nucleus": "¹⁷O", "count": 1, "role": "the one with the most spin in HSE06", "place_Å": "-1.06 1.06 -1.83", "neighbours": "2 Sn at 2.12 to 2.14 Å and 1 Ca at 2.37 Å", "spin_on_each_atom": {"HSE06": 0.899, "DD-PBE0": 0.897, "r²SCAN": 0.731, "PBEsol": 0.485}, "spin_in_its_sphere_in_HSE06": {"s": 0.013, "p": 0.709}, "isotropic_a_MHz": {"HSE06": -49.0, "DD-PBE0": -48.9, "r²SCAN": -85.1, "PBEsol": -17.1}, "core's_part_of_a_in_HSE06_MHz": 112, "axial_b_MHz": {"HSE06": -131, "DD-PBE0": -131, "r²SCAN": -108, "PBEsol": -69.1}, "principal_values_in_HSE06_MHz": [-311, 84.2, 80.1], "axis_of_b_in_HSE06": "0.71 0.71 0.00", "quadrupole_coupling_eQVzz/h_MHz": {"HSE06": -14.3, "DD-PBE0": -14.3, "r²SCAN": -10.8, "PBEsol": -4.87}, "η_in_HSE06": 0.55}, {"nucleus": "¹¹⁹Sn", "count": 1, "place_Å": "-2.55 2.55 -1.64", "from_the_nearest_atom_with_the_most_spin_Å": 2.12, "neighbours": "6 O at 1.99 to 2.12 Å", "spin_on_each_atom": {"HSE06": -0.006, "DD-PBE0": -0.006, "r²SCAN": -0.007, "PBEsol": -0.005}, "spin_in_its_sphere_in_HSE06": {"s": -0.003, "p": -0.007, "d": -0.003, "f": 0.001}, "isotropic_a_MHz": {"HSE06": 138, "DD-PBE0": 137, "r²SCAN": 148, "PBEsol": 153}, "axial_b_MHz": {"HSE06": 5.02, "DD-PBE0": 4.95, "r²SCAN": 4.73, "PBEsol": 3.07}, "principal_values_in_HSE06_MHz": [148, 135, 131], "axis_of_b_in_HSE06": "-0.70 0.70 0.11"}, {"nucleus": "¹¹⁹Sn", "count": 1, "place_Å": "0.02 -0.02 -3.33", "from_the_nearest_atom_with_the_most_spin_Å": 2.14, "neighbours": "6 O at 1.96 to 2.14 Å", "spin_on_each_atom": {"HSE06": -0.006, "DD-PBE0": -0.006, "r²SCAN": -0.007, "PBEsol": -0.005}, "spin_in_its_sphere_in_HSE06": {"s": -0.003, "p": -0.007, "d": -0.003, "f": 0.001}, "isotropic_a_MHz": {"HSE06": 111, "DD-PBE0": 111, "r²SCAN": 124, "PBEsol": 147}, "axial_b_MHz": {"HSE06": 5.63, "DD-PBE0": 5.56, "r²SCAN": 5.13, "PBEsol": 3.35}, "principal_values_in_HSE06_MHz": [123, 109, 102], "axis_of_b_in_HSE06": "-0.58 0.58 0.58"}, {"nucleus": "¹¹⁹Sn", "count": 2, "place_Å": "2.29 2.46 -4.84", "from_the_nearest_atom_with_the_most_spin_Å": 4.72, "neighbours": "6 O at 2.05 to 2.07 Å", "spin_on_each_atom": {"HSE06": 0.0, "DD-PBE0": 0.0, "r²SCAN": 0.0, "PBEsol": -0.001}, "spin_in_its_sphere_in_HSE06": {"d": 0.001}, "isotropic_a_MHz": {"HSE06": 16.0, "DD-PBE0": 15.8, "r²SCAN": 28.3, "PBEsol": 27.3}, "axial_b_MHz": {"HSE06": -0.97, "DD-PBE0": -0.99, "r²SCAN": -0.61, "PBEsol": -0.26}, "principal_values_in_HSE06_MHz": [17.0, 16.9, 14.0], "axis_of_b_in_HSE06": "-0.53 -0.48 0.71"}, {"nucleus": "¹¹⁹Sn", "count": 1, "place_Å": "2.31 -2.31 -1.66", "from_the_nearest_atom_with_the_most_spin_Å": 4.77, "neighbours": "6 O at 1.99 to 2.08 Å", "spin_on_each_atom": {"HSE06": 0.0, "DD-PBE0": 0.0, "r²SCAN": -0.001, "PBEsol": -0.001}, "isotropic_a_MHz": {"HSE06": 12.7, "DD-PBE0": 12.8, "r²SCAN": 23.3, "PBEsol": 30.7}, "axial_b_MHz": {"HSE06": 0.26, "DD-PBE0": 0.25, "r²SCAN": 0.34, "PBEsol": 0.33}, "principal_values_in_HSE06_MHz": [13.2, 12.5, 12.4], "axis_of_b_in_HSE06": "0.71 -0.71 -0.06"}, {"nucleus": "¹¹⁹Sn", "count": 1, "place_Å": "-2.45 2.44 -4.83", "from_the_nearest_atom_with_the_most_spin_Å": 3.58, "neighbours": "6 O at 2.06 to 2.08 Å", "spin_on_each_atom": {"HSE06": 0.0, "DD-PBE0": 0.0, "r²SCAN": -0.001, "PBEsol": -0.001}, "isotropic_a_MHz": {"HSE06": 11.9, "DD-PBE0": 12.0, "r²SCAN": 21.4, "PBEsol": 25.3}, "axial_b_MHz": {"HSE06": -0.49, "DD-PBE0": -0.49, "r²SCAN": -0.42, "PBEsol": -0.29}, "principal_values_in_HSE06_MHz": [12.6, 12.2, 11.0], "axis_of_b_in_HSE06": "0.46 -0.46 0.76"}, {"nucleus": "¹⁷O", "count": 2, "place_Å": "1.36 1.55 -3.23", "from_the_nearest_atom_with_the_most_spin_Å": 2.84, "neighbours": "3 Sn at 2.07 to 2.10 Å", "spin_on_each_atom": {"HSE06": 0.021, "DD-PBE0": 0.021, "r²SCAN": 0.034, "PBEsol": 0.038}, "spin_in_its_sphere_in_HSE06": {"s": 0.001, "p": 0.019}, "isotropic_a_MHz": {"HSE06": -2.56, "DD-PBE0": -2.47, "r²SCAN": -3.59, "PBEsol": -0.67}, "core's_part_of_a_in_HSE06_MHz": 3.19, "axial_b_MHz": {"HSE06": -4.18, "DD-PBE0": -4.21, "r²SCAN": -6.13, "PBEsol": -6.2}, "principal_values_in_HSE06_MHz": [-10.9, 1.74, 1.48], "axis_of_b_in_HSE06": "0.90 -0.12 -0.42", "quadrupole_coupling_eQVzz/h_MHz": {"HSE06": 6.36, "DD-PBE0": 6.34, "r²SCAN": 5.79, "PBEsol": 5.74}, "η_in_HSE06": 0.17}], "agreement_between_methods": {"about": "Each is against HSE06. The overlap is 1 − Σ|s − s′|/Σ(|s| + |s′|) over all atoms, and is 1 where their spins are the same. The counts and the mean are over the shells above that have a principal value of 5 MHz or more in HSE06, and the mean is of the changes' sizes, in the principal value whose axis lies nearest to that of HSE06's largest. DD-PBE0 has nearly HSE06's share of exact exchange in this host, so their agreement is little test.", "DD-PBE0": {"overlap_of_the_atoms'_spins": 1.0, "shells_with_the_same_sign_of_a": "7 of 7", "same_strongest_shell": true, "mean_change_in_the_largest_principal_value_percent": 0}, "r²SCAN": {"overlap_of_the_atoms'_spins": 0.83, "shells_with_the_same_sign_of_a": "7 of 7", "same_strongest_shell": true, "mean_change_in_the_largest_principal_value_percent": 41}, "PBEsol": {"overlap_of_the_atoms'_spins": 0.59, "shells_with_the_same_sign_of_a": "7 of 7", "same_strongest_shell": false, "mean_change_in_the_largest_principal_value_percent": 58}}, "host_crystal": {"space_group": "P4_2/mnm", "primitive_cell_Å": ["0.0000 0.0000 3.2007", "4.7596 0.0000 0.0000", "0.0000 4.7596 0.0000"], "supercell_matrix": [[-2, 2, -1], [2, -1, -2], [-2, -2, 1]], "nearest_image_Å": 12.4}, "run_times": ["a rough start in PBEsol or PBEsol+U, an HSE06 relaxation, and the couplings in HSE06 and then in the three other methods, in VASP (120 atoms): 4,852 s on 16 vCPUs (AMD EPYC)."]}